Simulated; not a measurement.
{"title": "A matched pair for the selective deposition of Ru: Ru(tmm)(CO)₃, with hexyne as the inhibitor, on Cu(111) and on SiOCH", "precursor": "Ru(tmm)(CO)₃ [tricarbonyl(trimethylenemethane)ruthenium]", "inhibitor": "hexyne [3-hexyne]", "co-reactant": "H₂ [hydrogen]", "series": ["Selective deposition: each precursor, after hexyne [3-hexyne], on two surfaces. The first is bare Cu(111), and the second is methylated amorphous SiO₂ (a model of SiOCH), with 2.8 Si–CH₃ and 1.4 OH per nm²", "Selective deposition: Ru(tmm)(CO)₃ [tricarbonyl(trimethylenemethane)ruthenium], after each inhibitor, on two surfaces. The first is bare Cu(111), and the second is methylated amorphous SiO₂ (a model of SiOCH), with 2.8 Si–CH₃ and 1.4 OH per nm²"], "method": "Plane-wave PAW DFT, on periodic slabs. Learned potentials quenched any glass and proposed the poses and paths, and r²SCAN+rVV10 refined the lowest, so it gives the structures, bond lengths and charges. The other functionals' energies are single points on those structures, with hybrids only where the slab has a gap. A lower pose or path may exist, and only a few sorts of first reaction were searched. On a layer those were up to three sorts at what is left of the surface, and one attack on the inhibitor.", "known_errors": "Such calculations failed our test of whether they predict a measured selectivity. A kinetic rule, which we fixed beforehand, turned their energies into a call of growth on one surface, on the other, or with no selectivity. It was right for 22 of 50 published cases (44%), where always saying “no selectivity” is right for 25. Of the 25 selective cases it got 6 and had 3 backwards, and it called 9 of the other 25 selective. Where all the functionals agreed it was right for 19 of 38. On 24 further cases it got 11, as does that same guess. This tests the slabs, the energies and that rule together, and says nothing of any one energy's accuracy. The simpler comparisons of rates that are given here weren't tested themselves, and neither they nor the methods' agreement should be read as a forecast of whether or where a film grows. Each surface is one small, ideal patch, which is taken to stay as it is. A rate is that of the most reactive site that was found, however scarce, so a face with few such sites can seem as reactive as one with many. Steps, grain boundaries, dirt, later reactions, the precursor's decomposition in the gas and the growth of nuclei are left out, so a ratio of first steps' rates isn't a film's selectivity. This method's transition states missed our check against measurements: r²SCAN+rVV10 put 18 of 19, mostly of small molecules on silicon and metals, lower against the gas than experiments do, and was off by 0.38 eV on average (76% of their mean size, or 3.7 decades in a rate at 250 °C), and rev-vdW-DF2 by 0.30 eV (59%). A second check judged r²SCAN+rVV10's mean errors by pass marks that we fixed beforehand. Its measurements are mostly of small molecules, and its desorptions mostly of weakly bound ones, near 200 K. The 55 free-energy barriers to desorption from metals were 22% off, mostly too high, which passes, but is no better than guessing one value for all (rev-vdW-DF2 was 30% off, mostly too low, and misses). Without Au and Ag r²SCAN+rVV10's error is 32%, which would miss. The 31 on bare oxides and graphite were 18% off, which passes (rev-vdW-DF2 was 29% off, and misses). The 20 prefactors of desorption were 1.5 decades off, mostly too high, which only just passes, but is no better than guessing one value for all. The 16 free-energy barriers to a first reaction on metals were 26% off, mostly too low, which misses (rev-vdW-DF2 was 26% off, mostly too low, and misses). The 14 free-energy barriers to a layer's decomposition on metals were 51% off, mostly too high, which misses, and is no better than guessing one value for all (rev-vdW-DF2 was 50% off, and misses). The worst was four times too high, in a perfect layer that left its fragments no free site, and 3 more layers gave no value. The 10 chances that a precursor reacts at a collision were 4.2 decades off, too high in 8, which misses, and is no better than guessing one value for all (rev-vdW-DF2 was 4.0 decades off, too high in 8, and misses). About half of those references are our estimates from the dose that saturates a face, whereas the calculation is for its best site. The 12 chances that H₂ or CH₄ reacts at a collision with a metal were 1.6 decades off, too high in 12, which passes (rev-vdW-DF2 was 1.0 decades off, too high in 10, and passes). The 43 full layers' densities were 27% off, which misses. On metals the outcome was right for 42 of 43 molecules that react on heating, and 18 of 27 that leave whole, which misses. Another 5 of its slowest cases hadn't ended. No rate was checked for a precursor of Mo, Ru or Hf, on a native oxide, or for any precursor on a layer. The SiOCH slab may not be in its lowest form. ", "definitions": "Energies are electronic ones, in eV, with no zero-point term. A binding energy, a top and a reaction energy count from the surface and the molecule apart, and are negative where they lie lower. A reaction's top is its highest saddle, or what stands in for one, and its products may lie higher still. Its barrier is that top above the whole molecule's bound state, as it's given. No barrier was searched between that state and the gas or a path's start, so the desorption barrier is taken as the binding's size. A reaction's values are those of the site where its path was followed, and its product may lie lower at another. A table of the fastest reaction's rates takes each method's own fastest at each temperature. But on a layer each reaction's way in from the gas was followed too, and gives the top where it's the harder step. A layer's loss counts from the intact layer, with any co-reactant apart. It's that of one of the better-held molecules, so a weaker one may go sooner, and the last ones later. A method that has no value for it is given r²SCAN+rVV10's in the fates. Those and the uptakes are a freshly dosed layer's, before any co-reactant. A star marks what is bound to the surface, and ·H a molecule or ligand that has taken up a hydrogen.", "rates": {"about": "Rates are by transition-state theory, from each named method's energies on r²SCAN+rVV10's structures, with a value for each temperature. The spread is the range of the methods' logarithms. rev-vdW-DF2 and optB88-vdW are close kin, so their agreement shows little. Gases are ideal, with their translation, rigid rotation, symmetry number and spin. Calculated vibrations are r²SCAN+rVV10's harmonic ones, of the whole molecule and of the surface's light atoms that it engages. A small imaginary one counts as real, and any under 50 cm⁻¹ is raised to that. Estimated vibrations come from a rule of ours, which turns a gas's rigid motions into soft vibrations and is fitted to calculated ones, so their prefactors are only typical ones. On 919 calculated states, most of them outside that fit, it misses the free energy's thermal part by 12% on average (about 13-fold in a rate at 280 °C), and by far more with bulky ligands, so it's shifted to match a like calculated state where there is one. For a bulky precursor that is bonded or reacting on an insulator's layer, that shift instead comes from fits of ours to how tightly its structure is held, made on about 4,000 calculated states. With each face left out in turn, they miss those states' thermal part by 5% on average (about threefold in a rate at 250 °C). They're less sure in the most crowded states, and at a top that is no saddle. On a conductor's layer the same fits are used, and are less sure, since they were made on insulators. They're corrected there by half of their mean miss on the clean face, for that precursor or else for others. Every site is taken to cover 0.2 nm², to match the calculated one, to ignore its neighbours and to trap each molecule that strikes it while it's empty. Desorption follows from that by detailed balance. “At once” marks a constant over kT/h, about 10¹³ s⁻¹, where this theory fails and no spread is given. A reaction's rate is how fast an unreacted site is converted for good, if that were its only reaction. A product can fall back until its by-product leaves, or until a further step uses it up, which is assumed to take a second. Only the time that a site spends unreacted is counted, unless a reaction's note says otherwise, so a rate can exceed that step's. A layer's group that leaves as a molecule counts as lost only once it's in the gas. An H atom that splits off an arriving molecule on a metal is assumed not to return. The rate includes the wait for a molecule, so it can't exceed the collisions, and methods that all reach that limit may still differ on the barrier. Tunnelling, other conformers and a weakly bound molecule's free gliding are left out, so the spread isn't the whole error. These are single steps on an ideal face, and not rates of growth.", "celsius": [150, 250, 350], "pressures_Pa": {"precursor": 10, "inhibitor": 100, "co-reactant": 100}}, "surfaces": {"Cu(111)": {"is": "bare Cu(111)", "work_function_eV": {"r²SCAN+rVV10": 4.93}}, "SiOCH": {"is": "methylated amorphous SiO₂ (a model of SiOCH), with 2.8 Si–CH₃ and 1.4 OH per nm²", "note": "This is one patch of 1.5 nm² of one glass, whose sites differ from each other and from other patches'. It has strained small rings, and hollows about 5 Å deep. Its methyls are all on top, where a real low-k film also has them inside, and often pores.", "slab's_band_edges_from_the_vacuum_eV": {"r²SCAN+rVV10": {"highest_filled": -7.73, "lowest_empty": -1.43}, "HSE06-D3(BJ)": {"highest_filled": -8.57, "lowest_empty": -1.24}}}}, "precursor_on_the_clean_surfaces": {"Cu(111)": {"cell": "0.88 nm², 64 atoms before the gas, 4×4 k-points and 540 eV", "doubts": ["Some of these results are doubtful; see the notes after them."], "whole_molecule": {"shortest_distances_Å": {"its C to the face's Cu": 1.97, "its Ru to the face's Cu": 2.8}, "its_most_stretched_bond": "Ru–C, by 7%", "bader_charge_of_the_bound_molecule_e": -0.49, "binding_energy_eV": {"r²SCAN+rVV10": -0.74, "rev-vdW-DF2": -0.19, "optB88-vdW": -0.2, "spread": "0.55 eV (74%)"}, "vibrations": "calculated", "desorption": {"log10_prefactor_per_second_at_250_C": 18.4, "log10_rate_constant_per_second": {"r²SCAN+rVV10": [10.4, 11.9, 12.9], "rev-vdW-DF2": ["at once", "at once", "at once"], "optB88-vdW": ["at once", "at once", "at once"]}}}, "fastest_reaction_by_r²SCAN+rVV10_at_250_C": {"equation": "Ru(tmm)(CO)₃ → Ru(tmm)(CO)₂* + CO*", "doubts": ["Its top is the highest structure on the lowest way through all that DFT's search calculated, and may be no true saddle.", "Some of these results are doubtful; see the notes after them."], "sort": "scission of its Ru–CO bond", "lengths_at_its_top_Å": {"Ru–C, parting": 2.1}, "bader_charge_of_the_gas's_atoms_at_its_end_e": -0.65, "reaction_energy_eV": {"r²SCAN+rVV10": -1.67, "rev-vdW-DF2": -1.08, "optB88-vdW": -1.12, "spread": "0.59 eV (35%)"}, "vibrations": "calculated", "log10_prefactor_per_second_at_250_C": 13.4, "notes_on_the_results": {"doubts": ["An approximate top stands in for its transition state, so its rate is rough. By r²SCAN+rVV10 at 250 °C its product mostly falls back, so its rate rests on the assumed further step, and would be higher if that is quicker, as when its parts move apart on the metal or one of them desorbs."]}}, "other_reactions": [{"equation": "Ru(tmm)(CO)₃ → Ru(CO)₃* + tmm*", "doubts": ["Some of these results are doubtful; see the notes after them."], "r²SCAN+rVV10": {"reaction_energy_eV": -1.66}, "notes_on_the_results": {"doubts": ["At 250 °C its product mostly falls back.", "One of its bonds parts where no saddle was located, so its saddle is that of another stage.", "Its saddle is very loose, or another motion's.", "On its path the molecule comes near its periodic image, so the values include that contact."]}}, {"equation": "Ru(tmm)(CO)₃ → C₇H₅O₃Ru* + H*, by C–H scission", "r²SCAN+rVV10": {"reaction_energy_eV": -0.54}}], "notes_on_the_results": {"doubts": ["The lowest pose, at -1.38 eV in r²SCAN+rVV10, has one of the molecule's own bonds open. It isn't taken as the bound molecule, as a reaction's path opens such a bond on its way. That can be easy, and a molecule that settles in that pose is held more firmly, and may face higher barriers, than is given."]}}, "SiOCH": {"cell": "1.45 nm², 109 atoms before the gas, 1×1 k-points and 540 eV", "whole_molecule": {"shortest_distances_Å": {"its O to the face's H": 2.1}, "bader_charge_of_the_bound_molecule_e": 0.0, "binding_energy_eV": {"r²SCAN+rVV10": -0.62, "rev-vdW-DF2": -0.55, "optB88-vdW": -0.78, "HSE06-D3(BJ)": -0.7, "ωB97M-V": -0.64, "spread": "0.23 eV (37%)"}, "vibrations": "calculated", "desorption": {"log10_prefactor_per_second_at_250_C": 17.4, "log10_rate_constant_per_second": {"r²SCAN+rVV10": [11.4, 12.6, "at once"], "rev-vdW-DF2": [12.3, "at once", "at once"], "optB88-vdW": [9.5, 11.0, 12.0], "HSE06-D3(BJ)": [10.5, 11.8, 12.7], "ωB97M-V": [11.2, 12.4, "at once"], "spread": [2.8, null, null]}}}, "fastest_reaction_by_r²SCAN+rVV10_at_250_C": {"equation": "O–H* + Ru(tmm)(CO)₃ → O–Ru(CO)₃(tmm·H)*", "doubts": ["Some of these results are doubtful; see the notes after them."], "sort": "addition of the face's O–H to its tmm ligand and its Ru", "lengths_at_its_top_Å": {"O–H, parting": 0.99, "H–C, forming": 1.87, "Ru–O, forming": 2.7}, "bader_charge_of_the_gas's_atoms_at_its_end_e": 0.73, "reaction_energy_eV": {"r²SCAN+rVV10": -0.94, "rev-vdW-DF2": -0.77, "optB88-vdW": -1.09, "HSE06-D3(BJ)": -0.95, "ωB97M-V": -1.05, "spread": "0.32 eV (34%)"}, "vibrations": "calculated", "log10_prefactor_per_second_at_250_C": 13.0, "notes_on_the_results": {"doubts": ["By r²SCAN+rVV10 at 250 °C its product mostly falls back, so its rate rests on the assumed further step, and would be higher if that is quicker.", "Its saddle is very loose, or another motion's.", "Its reaction energy is that of a lower form of the product, to which no way was calculated."]}}, "other_reactions": [{"equation": "Ru(tmm)(CO)₃ → Ru(tmm)(CO)₂* + CO", "r²SCAN+rVV10": {"reaction_energy_with_the_by_product_in_the_gas_eV": 1.17}}]}}, "inhibitor_on_the_clean_surfaces": {"Cu(111)": {"cell": "0.88 nm², 64 atoms before the gas, 4×4 k-points and 510 eV", "whole_molecule": {"shortest_distances_Å": {"its C to the face's Cu": 2.06}, "its_most_stretched_bond": "C–C, by 14%", "bader_charge_of_the_bound_molecule_e": -0.64, "binding_energy_eV": {"r²SCAN+rVV10": -1.9, "rev-vdW-DF2": -1.41, "optB88-vdW": -1.36, "spread": "0.54 eV (28%)"}, "vibrations": "calculated", "desorption": {"log10_prefactor_per_second_at_250_C": 18.7, "log10_rate_constant_per_second": {"r²SCAN+rVV10": [-3.5, 0.7, 3.6], "rev-vdW-DF2": [2.3, 5.4, 7.5], "optB88-vdW": [3.0, 6.0, 8.0], "spread": [6.5, 5.3, 4.4]}}}, "fastest_reaction_by_r²SCAN+rVV10_at_250_C": {"equation": "hexyne → C₆H₉* + H*, by C–H scission", "doubts": ["Some of these results are doubtful; see the notes after them."], "sort": "scission of one of its C–H bonds", "lengths_at_its_top_Å": {"C–H, parting": 1.68}, "bader_charge_of_the_gas's_atoms_at_its_end_e": -0.85, "reaction_energy_eV": {"r²SCAN+rVV10": -1.31, "rev-vdW-DF2": -0.74, "optB88-vdW": -0.63, "spread": "0.68 eV (52%)"}, "vibrations": "calculated", "log10_prefactor_per_second_at_250_C": 13.7, "notes_on_the_results": {"doubts": ["By r²SCAN+rVV10 at 250 °C its H could return within a second, so its rate holds only if that H is carried off.", "Its reaction energy is that of a lower form of the product, to which no way was calculated."]}}}}, "inhibitor_layers": {"Cu(111)": {"form": "a layer of C₆H₉ from hexyne, held by C–Cu bonds (hexyne → C₆H₉* + ½ H₂)", "molecules_in_the_cell": 4, "molecules_per_nm2": 2.7, "height_Å": 4.5, "bonds_to_the_face": {"C–Cu": {"for_each_molecule": 7.0, "mean_Å": 2.12}}, "share_of_the_face_hidden_from_above": 0.88, "widest_opening_from_above_Å": 2.2, "widest_opening_with_one_missing_Å": 3.4, "energy_of_adding_the_first_eV": {"r²SCAN+rVV10": -0.95, "rev-vdW-DF2": -0.55, "optB88-vdW": -0.5, "spread": "0.45 eV (47%)"}}, "SiOCH": {"no_layer": "No layer was built, since by r²SCAN+rVV10 the whole molecule leaves within a second even at 100 °C, and no reaction that was found would leave a lasting product within an hour at 1 kPa and up to 400 °C."}}, "precursor_on_a_layer_with_one_molecule_missing": {"Cu(111)": {"note": "These take the layer as given, though r²SCAN+rVV10 doesn't show it to stay at 150 °C.", "cell": "1.48 nm², with 153 atoms in the slab and its layer, 2×2 k-points and a cutoff of 540 eV", "doubts": ["Some of these results are doubtful; see the notes after them."], "not_searched": ["No further reaction was searched, since in the learned potential the precursor reacts freely with the face itself."], "whole_molecule": {"shortest_distances_Å": {"its Ru to the face's Cu": 2.68, "its C to the face's Cu": 2.06}, "height_of_its_Ru_above_the_undisturbed_layer's_highest_heavy_atom_Å": -1.0, "bader_charge_of_the_bound_molecule_e": -0.88, "binding_energy_eV": {"r²SCAN+rVV10": -0.53, "rev-vdW-DF2": 0.03, "optB88-vdW": -0.08, "spread": "0.56 eV (106%)"}, "vibrations": "estimated", "desorption": {"log10_rate_constant_per_second": {"r²SCAN+rVV10": ["at once", "at once", "at once"], "rev-vdW-DF2": ["at once", "at once", "at once"], "optB88-vdW": ["at once", "at once", "at once"]}}}, "fastest_reaction_by_r²SCAN+rVV10_at_250_C": {"equation": "Ru(tmm)(CO)₃ → Ru(tmm)(CO)₂* + CO*", "doubts": ["Some of these results are doubtful; see the notes after them."], "sort": "scission of its Ru–CO bond", "lengths_at_its_top_Å": {"Ru–C, parting": 2.46}, "reaction_energy_eV": {"r²SCAN+rVV10": -0.94, "rev-vdW-DF2": -0.44, "optB88-vdW": -0.6, "spread": "0.50 eV (53%)"}, "vibrations": "estimated", "log10_prefactor_per_second_at_250_C": 12.9, "notes_on_the_results": {"doubts": ["By r²SCAN+rVV10 at 250 °C its product mostly falls back, so its rate rests on the assumed further step, and would be higher if that is quicker, as when its parts move apart on the metal or one of them desorbs.", "The search moved inhibitors by up to 2.2 Å across the face, and the energies include that. No barrier to those moves was calculated, so the layer may block more than this shows."]}}, "notes_on_the_results": {"doubts": ["The search moved inhibitors by up to 2.2 Å across the face, and the energies include that. No barrier to those moves was calculated, so the layer may block more than this shows."]}}}, "run_times": {"about": "Measured hours of all the calculations that this pair draws on, most of which other records share. A card is a GPU.", "programs": ["dft", "dft", "PET-MAD-S 1.6.0", "dft-python", "simple-dftd3 1.7"], "r²SCAN+rVV10": {"core_hours": 1310.87, "card_hours": 0.31}, "rev-vdW-DF2": {"core_hours": 169.98}, "optB88-vdW": {"core_hours": 177.8}, "HSE06-D3(BJ)": {"core_hours": 1.93, "card_hours": 0.08}, "ωB97M-V": {"core_hours": 4.56, "card_hours": 0.16}, "searches, and other runs": {"core_hours": 577.4, "card_hours": 0.17}}}